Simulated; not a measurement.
{"formula": "Ca4Zn", "space_group": "P-42_1c", "property": "electric field gradients and quadrupole couplings", "method": {"name": "r²SCAN", "program": "dft", "known_error": "In our tests on 74 crystals, 83 quadrupole couplings of various elements lay typically 10% from the measured ones, and within 25% four times in five, though small ones can be far off."}, "notes": ["The gradients are for atoms at rest. Vzz is the tensor's principal value of largest size. A coupling is the size of eQVzz/h, for the isotope's tabulated quadrupole moment Q (Stone, IAEA, INDC(NDS)-0833, 2021)."], "caution": "Some of these results are doubtful; see the notes after them.", "structure": {"cell": {"a": 6.95, "c": 7.428}, "sites": [["Ca", "8e", 0.1541, 0.267, 0.338], ["Zn", "2a", 0, 0, 0]], "relaxed_in": "r²SCAN", "starting_structure": "a calculated one from the Alexandria database"}, "values": {"sites": {"Ca": {"Vzz_1e21_V_per_m2": -2.09, "asymmetry": 0.15, "isotope": "43Ca", "quadrupole_coupling_size_MHz": 2.07, "highest_NQR_line_MHz": 0.442}, "Zn": {"Vzz_1e21_V_per_m2": -0.79, "asymmetry": 0.0, "Vzz_axis": "along c", "isotope": "67Zn", "quadrupole_coupling_size_MHz": 2.34, "highest_NQR_line_MHz": 0.701}}}, "ground_state": {"method": "r²SCAN", "program": "dft", "energy_above_hull_meV_per_atom": 37, "magnetic_order": "none"}, "notes_on_the_results": {"notes": ["At Ca, a coarser mesh of k-points may change the gradient by up to a quarter, or by 0.04 × 10²¹ V/m² where it is small.", "The remaining notes are on the crystal's structure and ground state.", "Another structure of this formula, one from Alexandria in space group I4/mmm, lies 27 meV per atom below the crystal."]}, "run_times": {"this_property": ["r²SCAN single point with electric field gradients, 2 runs (10 atoms): 22 s (588 k-points) and 32 s (1,134 k-points) on 16 vCPUs (Intel Xeon)."]}}